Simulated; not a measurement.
{"formula": "C12H12Br4O2", "space_group": "C2/c", "property": "relaxed structure and formation energy", "method": {"name": "r²SCAN+rVV10", "program": "dft", "known_error": "On molecular and organic crystals with hydrogen in our tests, none with a Hubbard U, it put 14 formation energies 0.1 eV per atom below their measured enthalpies, and made volumes 5% too small, on average. Its competing phases and elements may have used any of our builds. Put on one zero, their energies agreed within 0.13 meV per atom in nine of ten, but about one magnetic run in fifty ended in another state."}, "notes": ["The hull is built from a list of measured and predicted phases of these elements, in the same method. Most of those were relaxed by a learned potential and then loosely by DFT, which in a few left the potential's cell as it was.", "The formation energy leaves out zero-point energy, which matters with so much hydrogen.", "The cohesive energy is relative to free atoms, and not to free molecules.", "An organic compound can lie far above the hull and still keep, since its bonds change only over high barriers.", "The groups are judged by their atoms' distances, and leave out bonds to metals.", "A label such as C1 counts that element's sites, in the structure's order.", "The formation energy is relative to graphite, H₂ molecules, O₂ molecules and solid Br₂.", "Our list of phases has no other structure of this formula, so none was compared.", "In a crystal of molecules, the gap in r²SCAN+rVV10 was typically 35 to 45% narrower than by G₀W₀ in our tests."], "structure": {"cell": {"a": 17.263, "b": 12.45, "c": 7.271, "beta": 115.03}, "sites": [["C", "8f", 0.0428, 0.0484, 0.268], ["C", "8f", 0.0431, 0.1474, 0.7675], ["C", "8f", 0.048, 0.3505, 0.807], ["C", "8f", 0.0842, 0.0487, 0.7845], ["C", "8f", 0.0923, 0.2493, 0.7813], ["C", "8f", 0.1783, 0.3198, 0.6299], ["H", "8f", 0.0754, 0.4218, 0.7717], ["H", "8f", 0.0762, 0.1239, 0.2838], ["H", "8f", 0.1546, 0.2433, 0.9128], ["H", "8f", 0.1675, 0.4047, 0.6507], ["H", "8f", 0.189, 0.3114, 0.4934], ["H", "8f", 0.2355, 0.2925, 0.7613], ["O", "8f", 0.1063, 0.2559, 0.6027], ["Br", "8f", 0.0769, 0.3673, 0.1011], ["Br", "8f", 0.2009, 0.0452, 0.8292]], "relaxed_in": "r²SCAN+rVV10", "before_relaxation": {"source": "a measured one from the Crystallography Open Database", "space_group": "C2/c", "cell": {"a": 17.546, "b": 12.522, "c": 7.405, "beta": 113.21}, "sites": [["C", "8f", 0.0435, 0.0464, 0.268], ["C", "8f", 0.0427, 0.1449, 0.7669], ["C", "8f", 0.0468, 0.3467, 0.8054], ["C", "8f", 0.0824, 0.051, 0.783], ["C", "8f", 0.0898, 0.2484, 0.7789], ["C", "8f", 0.1765, 0.3157, 0.628], ["H", "8f", 0.0696, 0.4086, 0.7629], ["H", "8f", 0.0725, 0.1101, 0.2802], ["H", "8f", 0.1431, 0.2431, 0.8915], ["H", "8f", 0.169, 0.387, 0.6654], ["H", "8f", 0.1836, 0.3174, 0.506], ["H", "8f", 0.2248, 0.2847, 0.7281], ["O", "8f", 0.1061, 0.2535, 0.6056], ["Br", "8f", 0.0708, 0.3622, 0.0883], ["Br", "8f", 0.1972, 0.0437, 0.8341]]}}, "values": {"formation_energy_eV_per_atom": -0.121, "energy_above_hull_meV_per_atom": 233, "cohesive_energy_eV_per_atom": 4.53, "band_gap_eV": 3.52, "gap_is_direct": false, "least_direct_gap_eV": 3.6, "density_g_per_cm3": 2.38, "volume_Å3_per_atom": 11.8, "magnetic_order": "none", "covalent_groups_of_non_metals_per_formula_unit": {"C12H12Br4O2": 1}, "dimensions_of_bonding": 0, "is_polar": false, "nearest_neighbours_Å": {"C–H": 1.08, "C–C": 1.38, "C–O": 1.42, "C–Br": 1.9}, "neighbours": {"C1": "1 H at 1.08 Å and 2 C at 1.38 and 1.39 Å (C–C–C 119°)", "C2": "3 C (2 at 1.40 and 1 at 1.51 Å)", "C3": "1 H at 1.09 Å, 2 C at 1.51 and 1.53 Å (C–C–C 115°) and 1 Br at 1.99 Å", "C4": "2 C at 1.38 and 1.40 Å (122° apart) and 1 Br at 1.90 Å", "C5": "1 H at 1.10 Å, 1 O at 1.42 Å and 2 C at 1.51 and 1.53 Å", "C6": "3 H (1 at 1.09 and 2 at 1.10 Å) and 1 O at 1.42 Å", "H1, H2, H3, H4, H5 and H6": "1 C at 1.08 to 1.10 Å", "O": "2 C at 1.42 Å (113° apart)", "Br1 and Br2": "1 C at 1.90 to 1.99 Å"}, "lowest_mixture_of_other_formulas": [{"formula": "C", "share_of_atoms": 0.367}, {"formula": "(H3O)Br", "space_group": "R3m", "share_of_atoms": 0.333, "formation_energy_eV_per_atom": -0.827, "structure_is_from": "the Materials Project"}, {"formula": "CH4", "space_group": "I-43m", "share_of_atoms": 0.167, "formation_energy_eV_per_atom": -0.258, "structure_is_from": "the Materials Project"}, {"formula": "HBr", "space_group": "Cmc2_1", "share_of_atoms": 0.133, "formation_energy_eV_per_atom": -0.264, "structure_is_from": "the Materials Project"}], "energy_above_that_mixture_meV_per_atom": 233}, "measured": ["Measured at an unlisted temperature: a = 17.546 Å, b = 12.522 Å, c = 7.405 Å and β = 113.21° (Acta Crystallographica E, 2006; COD 2210843). The relaxed volume is 5.3% smaller. In the measured cell, the relaxed fractional coordinates put every atom but H within 0.13 Å of its measured place, and every H within 0.27 Å. A measured place of H is often rough, above all where it was found with X-rays, which hardly see H and put it too near the atom that it is bonded to."], "notes_on_the_results": {"notes": ["DFT reaches this structure both by itself and after a learned potential has taken the relaxation's first steps. No distortion of lower symmetry was looked for, except any that an order of spins or orbitals brings, so the crystal may be unstable against one.", "Its volume ends 5% smaller than in the measured structure from which it began. The calculation leaves out thermal and zero-point expansion.", "The strongest bonds, judged by their lengths, form separate C₁₂H₁₂O₂Br₄ groups, and the shortest contact between those is H–H at 2.37 Å. Between atoms other than H it is C–O at 3.40 Å.", "No moments survive from a start with parallel spins.", "The band gap is indirect, from the zone-boundary point k = (1, 0, 0) to a point near k = (0.44, 0, −0.56). The least direct gap lies at the zone-boundary point k = (1, 0, 0). Here k is in the reciprocal axes of the conventional cell."]}, "run_times": {"relaxation_and_ground_state": ["The learned potential PET-MAD, first guess at the structure, which DFT may not use (60 atoms): 44 s on 4 vCPUs (AMD EPYC).", "r²SCAN+rVV10 single point, 2 runs (60 atoms, 18 k-points, spin-polarised): 10 s each on 16 vCPUs (AMD EPYC).", "r²SCAN+rVV10 relaxation, 4 runs (60 atoms): from 13 s (72 k-points, 2 steps) to 35 s (12 k-points, 9 steps) on 16 vCPUs (AMD EPYC), summing to 97 s.", "r²SCAN+rVV10 single point with band energies, 3 runs (60 atoms, 18 k-points): from 8 s (bands at 15 k-points) to 26 s (bands at 59 k-points) on 16 vCPUs, summing to 51 s.", "Together these used 48 vCPU-minutes."]}}